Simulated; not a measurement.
{"formula": "MgZn3Se4", "space_group": "I-42m", "property": "lattice thermal conductivity", "of": {"temperature_K": 600}, "method": {"name": "the phonons' Boltzmann equation with three-phonon, four-phonon and isotope scattering, and wave-like tunnelling between branches, on forces from r²SCAN", "program": "The DFT code, phono3py 4.13 and FourPhonon 1.3, with our own scripts for the force constants", "known_error": "In our tests near 300 K, some in PBEsol, crystals that were too anharmonic for this method or had imaginary modes came out at 0.3 to 4 times the measured value."}, "notes": ["Mg and Zn are ordered here on sites with like surroundings, over which a real sample may mix them at random. The conductivity is the ordered model's. Scattering by disorder is left out, so the disordered alloy's may be several times lower, above all where it mixes unlike masses.", "Wavevectors q are in the reciprocal axes of the conventional cell.", "The remaining notes are on the crystal's structure and ground state.", "The gap in r²SCAN is typically 20 to 30% too narrow, by our tests."], "caution": "Some of these results are doubtful; see the notes after them.", "structure": {"cell": {"a": 5.739, "c": 11.464}, "sites": [["Mg", "2a", 0, 0, 0], ["Zn", "2b", 0, 0, 0.5], ["Zn", "4d", 0, 0.5, 0.25], ["Se", "8i", 0.2422, 0.2422, 0.3718]], "relaxed_in": "r²SCAN", "starting_structure": "a calculated one from the Alexandria database"}, "values": {"conductivity_W_per_m_K": null}, "ground_state": {"method": "r²SCAN", "program": "dft", "energy_above_hull_meV_per_atom": 11, "magnetic_order": "none"}, "notes_on_the_results": {"notes": ["The conductivity isn't settled, since in displacements as large as thermal motion's at 600 K the cubic forces are 30.7% of the harmonic ones, and we trust force constants of the lattice at rest only up to 30%. Its phonons' widths are on average 2.5% of their frequencies. The fitted force constants give no imaginary phonon.", "The solution itself came to 5.66 W/(m K), as a mean over directions. That and the figures below may be far off, and count as no values. In our tests, crystals that were too anharmonic mostly came out at 0.4 to 0.9 times their measured conductivities, but CuI at 4 times. The force constants were fitted to the forces in 140 randomly displaced supercells, with Born charges found by perturbation theory with r²SCAN.", "By direction, the solution came to 5.64 W/(m K) in the plane of a and b, and 5.70 along c.", "The heat capacity is 1.73 MJ/(m³ K). In displacements as large as classical thermal motion's, the cubic forces are 31% of the harmonic ones. The strongest bonds set that figure, which says little of a loosely held atom. Over all the modes, most of which carry little heat, the phonons' widths are on average 2.5% of their frequencies, and would be 1.0% without four-phonon scattering. Four-phonon collisions make 25% of the scattering of those that carry the heat.", "Half of the heat is carried by phonons below 38 cm⁻¹, and nine tenths below 91, in a spectrum that reaches 314 and whose widest gap runs from 235 to 286. Half is carried by free paths of over 70 nm, in modes that hold 0.85% of the heat capacity. Half is carried by phonons that are faster than 2.3 km/s, and half by those that live longer than 26 ps. These medians follow whichever modes still carry the heat, so more scattering can raise them.", "By frequency, in steps of 20 cm⁻¹ from zero, the shares of the heat are 14, 38, 25, 9, 6, 3 and 1%, with 4% above 140. By branch, counted from the lowest at each wavevector, the first 6 carry 31, 25, 25, 1, 2 and 3%, and the other 18 together 13%.", "These are the 8 modes with the largest shares of the heat on this mesh of 1,210 wavevectors, each with its number of equivalent wavevectors, its frequency, speed and lifetime, and their joint share: branch 3 at q = (1/11, 0, 1/5), ×8, 36 cm⁻¹, 4.4 km/s, 53 ps, 4.4%; branch 3 at q = (1/11, 0, 0), ×4, 22 cm⁻¹, 4.1 km/s, 110 ps, 4.4%; branch 1 at q = (1/11, 0, 0), ×4, 13 cm⁻¹, 2.5 km/s, 200 ps, 2.9%; branch 3 at q = (0, 0, 1/5), ×2, 24 cm⁻¹, 4.1 km/s, 120 ps, 2.9%; branch 3 at q = (1/11, 1/11, 0), ×4, 34 cm⁻¹, 4.4 km/s, 68 ps, 2.7%; branch 2 at q = (1/11, 0, 0), ×4, 14 cm⁻¹, 2.6 km/s, 160 ps, 2.6%; branch 2 at q = (1/11, 1/11, 1/5), ×8, 20 cm⁻¹, 2.1 km/s, 110 ps, 1.8%; branch 2 at q = (0, 0, 1/5), ×2, 15 cm⁻¹, 2.6 km/s, 190 ps, 1.7%. The modes nearest Γ also stand for the longer waves that the mesh misses, so their shares, and those of the lowest frequencies, depend on the mesh. The four-phonon rates are sampled at random, so the lifetime and share of a mode that is scattered mostly that way can be far off.", "It would be 38% higher without four-phonon scattering, 2% higher with one isotope of each element, and 1% lower by relaxation times, which treat every collision as resisting the flow. Tunnelling between modes gives 3% of it, or 0.19 W/(m K), which is left out of the shares of the heat above. Tunnelling isn't calculated again for any figure in grains, with one isotope or without four-phonon scattering. Our own correction for the longest sound waves, which phono3py's mesh samples poorly, gives 12% of the conductivity. In grains of 100 nm, whose walls scatter every phonon, it is 3.22 W/(m K), or 57% as much.", "A separate calculation of its harmonic spectrum, by frozen waves, found no imaginary mode at its own wavevectors."]}, "run_times": {"this_property": ["Drawing of randomly displaced supercells: 1 s on 4 vCPUs (AMD EPYC).", "r²SCAN single point, 80 runs: from 7 s (32 atoms, 12 k-points) to 55 s (24 atoms, 32 k-points) on 16 vCPUs, summing to 18 min.", "r²SCAN single point, 64 runs: from 13 s (24 atoms, 9 k-points) to 33 s (24 atoms, 18 k-points) on 4 vCPUs (AMD EPYC), summing to 22 min.", "r²SCAN DFPT permittivity and Born charges with their ground state (8 atoms, 75 k-points, 75-point k-mesh for the density and further k-points of its own for the field's response): 36 s on 4 vCPUs (AMD EPYC 9R45).", "phono3py and FourPhonon, phonon Boltzmann transport with three-phonon scattering and randomly sampled four-phonon processes, after a fit of force constants to given forces (8 atoms, 1,210 three-phonon q-points): 3.5 min on 16 vCPUs (AMD EPYC).", "Together these used 7.3 vCPU-hours."]}}